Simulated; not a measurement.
{"formula": "Ta3Mo2Fe", "space_group": "P4/mmm", "property": "altermagnetism and spin splitting", "method": {"name": "r²SCAN", "program": "dft", "known_error": "Its classing of a given order agreed with a second analysis for all 137 antiferromagnets in our tests, so it is as sure as the calculated order and structure."}, "notes": ["The values leave out spin–orbit coupling.", "The remaining notes are on the crystal's structure and ground state.", "r²SCAN puts the magnetic metals Cr, Fe and Co too low in energy beside many of their compounds, so one that has been made can seem unstable, most of all where that element is among its competing phases.", "r²SCAN can give a metal moments that are too large, or that the real one lacks, and can choose the wrong order."], "values": {"is_altermagnet": false, "largest_spin_moment_within_a_sphere_μB": 1.83}, "structure": {"cell": {"a": 3.187, "c": 9.431}, "sites": [["Ta", "1a", 0, 0, 0], ["Ta", "2g", 0, 0, 0.34], ["Mo", "2h", 0.5, 0.5, 0.1726], ["Fe", "1d", 0.5, 0.5, 0.5]], "relaxed_in": "r²SCAN", "starting_structure": "a calculated one from the Alexandria database"}, "ground_state": {"method": "r²SCAN", "program": "dft", "energy_above_hull_meV_per_atom": 34, "magnetic_order": "antiferromagnetic"}, "notes_on_the_results": {"notes": ["In the calculated order, spins are parallel out to 9.01 Å, and opposed in all of the Fe–Fe pairs at 9.43 Å and in none at 9.56 Å. The real crystal's pattern can be another.", "It isn't an altermagnet, since a translation takes one spin's atoms to the other's, which makes the two spins' bands the same at every k-point. None of the orders that were searched is one."]}}